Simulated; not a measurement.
{"formula": "GdYAg2O4", "space_group": "P-3m1", "property": "electric field gradients and quadrupole couplings", "method": {"name": "r²SCAN", "program": "dft", "known_error": "In our tests on 74 crystals, none a known magnet or with a U, 83 quadrupole couplings lay typically 10% from the measured ones, but small ones can be far off, and in four salts with nearly degenerate d orbitals Fe's Mössbauer splittings were mostly 1.6 to 3 times too large."}, "notes": ["The gradients are for atoms at rest. Vzz is the tensor's principal value of largest size. A coupling is the size of eQVzz/h, for the isotope's tabulated quadrupole moment Q (Stone, IAEA, INDC(NDS)-0833, 2021). A site's number counts its element's sites in the structure's order.", "Spin–orbit coupling is left out, which can move the gradients at and beside Gd. In our tests it moved some heavy elements' by next to nothing, and Bi's in Bi₂Se₃ by over half.", "The gradient at Gd is less sure than the known error says: in our tests on three metals, Gd's was 0.4 to 1.6 times the measured one.", "The gradients are those of the magnetic state, whose order, uneven filling of the orbitals or slight distortion can give a site a gradient or an asymmetry that the structure's symmetry forbids. Where it makes a site's atoms differ, the largest is given. An NQR line leaves out the hyperfine field of that order, which would split it.", "The remaining notes are on the crystal's structure and ground state.", "The gap in r²SCAN is typically 20 to 30% too narrow, by our tests.", "r²SCAN can choose the wrong magnetic order, or give one to a crystal that really has none."], "structure": {"cell": {"a": 3.542, "c": 12.411}, "sites": [["Ag", "2d", "1/3", "2/3", 0.2517], ["Gd", "1a", 0, 0, 0], ["Y", "1b", 0, 0, 0.5], ["O", "2d", "1/3", "2/3", 0.0861], ["O", "2d", "1/3", "2/3", 0.4174]], "relaxed_in": "r²SCAN", "starting_structure": "a calculated one from the Open Quantum Materials Database"}, "values": {"sites": {"Ag": {"Vzz_1e21_V_per_m2": -20.8, "asymmetry": 0.0}, "Gd": {"Vzz_1e21_V_per_m2": 22.6, "asymmetry": 0.0, "isotope": "155Gd", "quadrupole_coupling_size_MHz": 694, "highest_NQR_line_MHz": 347}, "Y": {"Vzz_1e21_V_per_m2": 12.3, "asymmetry": 0.0}, "O1": {"Vzz_1e21_V_per_m2": 6.27, "asymmetry": 0.0, "Vzz_axis": "along c (towards a neighbouring Ag)", "isotope": "17O", "quadrupole_coupling_size_MHz": 3.88, "highest_NQR_line_MHz": 1.16}, "O2": {"Vzz_1e21_V_per_m2": 6.16, "asymmetry": 0.0, "Vzz_axis": "along c (towards a neighbouring Ag)", "isotope": "17O", "quadrupole_coupling_size_MHz": 3.81, "highest_NQR_line_MHz": 1.14}}}, "ground_state": {"method": "r²SCAN", "program": "dft", "energy_above_hull_meV_per_atom": 4, "magnetic_order": "antiferromagnetic"}, "notes_on_the_results": {"notes": ["By Löwdin's projections, O1's p orbital along the axis of Vzz holds 1.60 electrons, and the two across it 1.72 each on average; O2's p orbital along the axis of Vzz holds 1.61 electrons, and the two across it 1.73 each on average. These counts move charge from anions to cations, so they compare only between sites with like neighbours, and to about 0.03 electron. In our tests an imbalance of under 0.2 electron followed the gradient poorly."]}, "run_times": {"this_property": ["r²SCAN single point with electric field gradients (16 atoms, 162 k-points, spin-polarised): 72 s on 16 vCPUs (Intel Xeon).", "r²SCAN single point (16 atoms, 162 k-points, spin-polarised): 46 s on 16 vCPUs (AMD EPYC).", "Together these used 31 vCPU-minutes."]}}